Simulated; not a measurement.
{"formula": "RbTbSe2", "space_group": "R-3m", "property": "relaxed structure and ground state", "method": {"name": "BLYP", "program": "our DFT code", "in_general": "The crystal is relaxed with density functional theory in our DFT code, a plane-wave PAW code, using BLYP, a GGA functional, with spin. DFT starts from a learned potential's guess (PET-MAD or PET-OMat) where that lies near the starting structure, and from the starting structure too where the guess goes far. A few collinear magnetic orders are tried wherever a moment survives, and the relaxation keeps the starting symmetry unless such an order lowers it. All this is at 0 K, for perfectly ordered crystals, without zero-point energy, spin–orbit coupling, a Hubbard U or long-range dispersion forces.", "caveats": ["Holding 4f in the core can leave false steps in formation energy against La and Lu, which keep it in the valence. We haven't measured them in BLYP. A frozen 4f shell overstates the lanthanides' contraction. In our r²SCAN tests against measured cells, insulators' volumes were typically 2% too large with Pr or Nd and 1 to 2% too small with Dy to Tm, against 0.5% too large with Y, La or Lu.", "Our PAW files hold the 4f electrons of Tb in the core, as those of a trivalent ion, so its 4f moments and levels are left out unless a method treats that shell by name."]}, "notes": ["Tb is calculated as trivalent, with its 4f electrons held in the core, so their moment and levels are left out. Its PAW file is pslibrary's, regenerated by Quantum ESPRESSO 7.5's atomic code with an added f projector that was set by agreement with VASP.", "Holding 4f in the core can leave false steps in formation energy against La and Lu, which keep it in the valence. We haven't measured them in BLYP. A frozen 4f shell overstates the lanthanides' contraction. In our r²SCAN tests against measured cells, insulators' volumes were typically 2% too large with Pr or Nd and 1 to 2% too small with Dy to Tm, against 0.5% too large with Y, La or Lu."], "values": {"volume_Å3_per_atom": 33.07, "density_g_per_cm3": 5.05, "formation_energy_eV_per_atom": -1.815, "band_gap_eV": 2.07, "least_direct_gap_eV": 2.7, "magnetic_order_without_4f_moments": "none"}, "structure": {"cell": {"a": 4.341, "c": 24.316}, "sites": [["Rb", "3a", 0, 0, 0], ["Tb", "3b", 0, 0, 0.5], ["Se", "6c", 0, 0, 0.2315]], "relaxed_in": "BLYP", "starting_structure": "a measured one from the Crystallography Open Database", "before_relaxation": {"space_group": "R-3m", "cell": {"a": 4.22, "c": 23.631}, "sites": [["Rb", "3a", 0, 0, 0], ["Tb", "3b", 0, 0, 0.5], ["Se", "6c", 0, 0, 0.2327]]}}, "measured": ["Measured at 153 K: a = 4.220 Å and c = 23.631 Å (Deng et al., Inorganic Chemistry, 2002; COD 4318775). The relaxed volume is 8.9% larger. In the measured cell, the relaxed fractional coordinates put every atom within 0.03 Å of its measured place."], "notes_on_the_results": {"notes": ["Relaxed RbTbSe₂: space group R-3m, 4 atoms in the primitive cell, 33.07 Å³ per atom, 5.05 g/cm³", "Neighbours: Rb has 6 Se at 3.52 Å [RbSe₆ octahedron, angles 76 to 104°]. Tb has 6 Se at 2.96 Å [TbSe₆ octahedron, angles 86 to 94°]. Se has 3 Tb at 2.96 Å and 3 Rb at 3.52 Å.", "Formation energy: −1.815 eV per atom, from bcc Rb (space group Im-3m), hcp Tb (space group P6_3/mmc) and trigonal Se (space group P3_121).", "Magnetism: no moments survive from a start with parallel spins. Tb's 4f moment is left out, since its 4f electrons are held in the core.", "Band gap (BLYP): 2.07 eV, indirect, from Γ to the zone-boundary point k = (0, 0.5, 1). The least direct gap is 2.70 eV, at Γ. Here k is in the reciprocal axes of the conventional cell."]}, "run_times": {"this_calculation": ["Our DFT code, BLYP single point, 2 runs (4 atoms): 3 s (338 k-points) and 4 s (100 k-points, spin-polarised) on 4 vCPUs (AMD EPYC).", "Our DFT code, BLYP relaxation (4 atoms, 100 k-points, 6 steps): 12 s on 4 vCPUs (AMD EPYC).", "Our DFT code, BLYP single point with band energies, 2 runs (4 atoms, 81 k-points): 2 s (bands at 19 k-points) and 3 s (bands at 51 k-points) on 4 vCPUs (AMD EPYC).", "Together these used 96 vCPU-seconds."]}}